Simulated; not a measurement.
{"formula": "Rb3Ge2Cl7", "space_group": "I4/mmm", "property": "relaxed structure and formation energy", "method": {"name": "r²SCAN+rVV10", "program": "dft"}, "notes": ["A learned potential took the relaxation's first steps, and DFT finished it. No distortion of lower symmetry was looked for, except any that an order of spins or orbitals brings, so the crystal may be unstable against one.", "The hull is built from a list of measured and predicted phases of these elements, in the same method. Most of those were relaxed by a learned potential and then loosely by DFT, which in a few left the potential's cell as it was.", "A label such as Rb1 counts that element's sites, in the structure's order.", "The formation energy is relative to bcc Rb, diamond Ge and Cl₂ molecules.", "Our list of phases has no other structure of this formula, so none was compared.", "The gap of a halide in r²SCAN+rVV10 is typically 25 to 35% too narrow, by our tests."], "values": {"formation_energy_eV_per_atom": -1.647, "energy_above_hull_meV_per_atom": 38, "cohesive_energy_eV_per_atom": 3.3, "band_gap_eV": 1.27, "gap_is_direct": true, "least_direct_gap_eV": 1.27, "density_g_per_cm3": 3.04, "volume_Å3_per_atom": 29.6, "magnetic_order": "none", "dimensions_of_bonding": 3, "is_polar": false, "nearest_neighbours_Å": {"Ge–Cl": 2.59, "Rb–Cl": 3.22}, "neighbours": {"Rb1": "12 Cl (8 at 3.65 and 4 at 3.66 Å) [RbCl₁₂ cuboctahedron]", "Rb2": "9 Cl (1 at 3.22, 4 at 3.41 and 4 at 3.68 Å)", "Ge": "6 Cl (5 at 2.59 and 1 at 2.66 Å) [GeCl₆ octahedron]", "Cl1": "2 Ge at 2.66 Å (180° apart) and 4 Rb at 3.66 Å", "Cl2": "1 Ge at 2.59 Å and 5 Rb (1 at 3.22 and 4 at 3.68 Å)", "Cl3": "2 Ge at 2.59 Å (177° apart) and 4 Rb (2 at 3.41 and 2 at 3.65 Å)"}, "lowest_mixture_of_other_formulas": [{"formula": "RbGeCl3", "space_group": "P2_1/m", "share_of_atoms": 0.833, "formation_energy_eV_per_atom": -1.565, "structure_is_from": "the Materials Project"}, {"formula": "RbCl", "space_group": "Pm-3m", "share_of_atoms": 0.167, "formation_energy_eV_per_atom": -2.282, "structure_is_from": "the Materials Project"}], "energy_above_that_mixture_meV_per_atom": 38}, "structure": {"cell": {"a": 5.173, "c": 26.547}, "sites": [["Rb", "2a", 0, 0, 0], ["Rb", "4e", 0, 0, 0.1809], ["Ge", "4e", 0, 0, 0.3999], ["Cl", "2b", 0, 0, 0.5], ["Cl", "4e", 0, 0, 0.3023], ["Cl", "8g", 0, 0.5, 0.0971]], "relaxed_in": "r²SCAN+rVV10", "before_relaxation": {"source": "a calculated one from the Alexandria database", "space_group": "I4/mmm", "cell": {"a": 5.296, "c": 27.08}, "sites": [["Rb", "2a", 0, 0, 0], ["Rb", "4e", 0, 0, 0.1815], ["Ge", "4e", 0, 0, 0.3997], ["Cl", "2b", 0, 0, 0.5], ["Cl", "4e", 0, 0, 0.3034], ["Cl", "8g", 0, 0.5, 0.0982]]}}, "notes_on_the_results": {"notes": ["Through its 6 Cl, Ge shares corners with 5 Ge (Ge–Cl–Ge 177 to 180°). That count leaves out Rb.", "The RbCl in the mixture lies 5 meV per atom below its usual form, which is in space group Fm-3m (COD 9009736).", "No moments survive from a start with parallel spins.", "The band gap is direct, at the zone-boundary point k = (0.5, 0.5, 0). Here k is in the reciprocal axes of the conventional cell."], "on_the_method": {"known_error": "On compounds with a large volume per atom in our tests, it missed measured formation enthalpies by 0.06 eV per atom and volumes by 1.7% on average. Its competing phases and elements may have used any of our builds. Put on one zero, their energies agreed within 0.13 meV per atom in nine of ten, but about one magnetic run in fifty ended in another state."}}, "run_times": {"relaxation_and_ground_state": ["The learned potential PET-MAD, first guess at the structure, which DFT may not use (12 atoms): 20 s on 4 vCPUs (AMD EPYC).", "r²SCAN+rVV10 single point, 2 runs (12 atoms): 9 s (100 k-points) and 14 s (25 k-points, spin-polarised) on 4 vCPUs.", "r²SCAN+rVV10 relaxation (12 atoms, 25 k-points, 7 steps): 18 s on 4 vCPUs (Intel Xeon).", "r²SCAN+rVV10 single point with band energies, 2 runs (12 atoms, 25 k-points): 7 s (bands at 8 k-points) and 22 s (bands at 31 k-points) on 4 vCPUs.", "Together these used 6.0 vCPU-minutes."]}}